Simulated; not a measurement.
{"formula": "K2PbI2F2", "space_group": "I4/mmm", "property": "refractive index and optical absorption", "method": {"name": "r²SCAN with spin–orbit coupling, by independent particles, with the shift that would give HSE06's gap without the coupling, and without excitons, local fields or phonons", "program": "dft", "known_error": "In our tests it missed 15 measured gaps of compounds of Tl, Pb or Bi by 0.4 eV on average, mostly too low, and eight refractive indices were 4% too high."}, "notes": ["Each transition is smeared by 0.1 eV, which limits how well an onset is placed.", "In our tests on five halides of Tl or Pb, HSE06's gap with the coupling was 0.4 to 1.0 eV narrower than the measured one.", "The remaining notes are on the crystal's structure and ground state.", "Without spin–orbit coupling, the gap in r²SCAN+rVV10 of a halide of Tl or Pb is typically about 10% too narrow.", "With spin–orbit coupling a gap in r²SCAN+rVV10 is usually too narrow, so it needn't be nearer the real one than the gap without."], "structure": {"cell": {"a": 4.821, "c": 18.037}, "sites": [["K", "4e", 0, 0, 0.3826], ["Pb", "2a", 0, 0, 0], ["I", "4e", 0, 0, 0.1768], ["F", "4c", 0, 0.5, 0]], "relaxed_in": "r²SCAN+rVV10", "starting_structure": "a calculated one from the Alexandria database"}, "values": {"refractive_index_at_long_wavelengths": 1.93, "electronic_permittivity": 3.72, "refractive_index_at_589_nm": 2.02, "refractive_index_at_589_nm_by_polarisation": {"across c": 1.86, "along c": 2.32}, "birefringence_at_long_wavelengths": 0.348, "birefringence_at_589_nm": 0.454, "abbe_number": 12, "onset_of_direct_absorption_at_1_per_μm_eV": 3.04, "onset_above_band_gap_eV": 0.0, "onset_of_direct_absorption_at_10_per_μm_eV": 3.71, "direct_absorption_at_589_nm_per_μm": 0, "efficiency_of_an_ideal_solar_cell_0.5_μm_thick_by_direct_absorption_percent": 4.1}, "ground_state": {"method": "r²SCAN+rVV10", "program": "dft", "energy_above_hull_meV_per_atom": 99, "magnetic_order": "none"}, "notes_on_the_results": {"notes": ["Every transition is moved up by 0.50 eV, which without the coupling would make the least direct gap 3.90 eV, as in HSE06. The coupling narrows r²SCAN's least direct gap by 0.85 eV, to 2.54 eV, which the shift makes 3.04 eV. It narrows r²SCAN's band gap by 0.85 eV, and the same change turns the 3.90 eV in HSE06 into 3.04 eV.", "All polarisations reach 1 per μm together, at 3.04 eV.", "Up to 10 eV, the mean ε₂, smoothed by 0.1 eV, has peaks of 4.8 at 5.1 eV, 4.2 at 7.9 eV and 4.9 at 8.7 eV.", "Sunlight (AM1.5G) offers 1.6 mA/cm² above the band gap of 3.04 eV, of which a film 500 nm thick on a mirror, with no reflection at its front, absorbs 1.6. With only the radiative loss of a perfect absorber with that gap, a film's efficiency would be 4.1%.", "Without the coupling, by the same functional and shift, absorption would reach 1 per μm at 3.92 eV, which is 0.02 eV above its band gap of 3.90 eV; the spread between polarisations would be 0.35 eV; the index at 589 nm would be 1.96; the Abbe number would be 17.6; a film's efficiency would be 0.1%."]}, "run_times": {"this_property": ["r²SCAN single point, 2 runs (7 atoms): 7 s (75 k-points) and 10 s (243 k-points) on 4 vCPUs (Intel Xeon).", "r²SCAN single point with band energies, 2 runs (7 atoms, 75 k-points): 11 s (bands at 25 k-points) and 14 s (bands at 51 k-points) on 4 vCPUs (Intel Xeon).", "HSE06 single point with band energies (7 atoms, 25 k-points, bands at 5 k-points): 10 s on 16 vCPUs (Intel Xeon).", "r²SCAN+SOC single point with band energies (7 atoms, 75 k-points, with a search for the band edges over many further k-points): 7 s on 16 vCPUs (Intel Xeon).", "r²SCAN+SOC single point with independent-particle optics (7 atoms, 64 k-points, 8,000-point k-mesh for the optics, 156 bands): 6.9 min on 16 vCPUs (Intel Xeon).", "r²SCAN single point with independent-particle optics (7 atoms, 64 k-points, 8,000-point k-mesh for the optics, 78 bands): 98 s on 16 vCPUs (Intel Xeon).", "r²SCAN single point with independent-particle optics (7 atoms, 72 k-points, 78 bands, k·p interpolation between the k-points): 41 s on 4 vCPUs (Intel Xeon).", "Together these used 2.4 vCPU-hours."]}}